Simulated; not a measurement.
{"material": "Pt₃Sn(111) on SrO(110) (rock salt structure)", "family": "metal films on oxides and halides", "design": {"metal": "Pt3Sn(111)", "substrate": "SrO(110)"}, "interface": "Pt₃Sn(111) on SrO(110) (rock salt structure)", "metal_structure": "L1₂", "model": "A clean film on a clean face, at 0 K. It is strained to a common cell with at least six of its atoms to a layer, and never to a smaller one or a multiple of that, even where the two lattices match, so it usually meets the face at many different sites. The work of adhesion is the work to part them, or twice the metal's surface energy if that is less. The contact angle follows from it by the Young–Dupré equation.", "method": "r²SCAN+rVV10 with PAW at 450 eV, in the DFT code. The learned potential PET-MAD searched for the face's reconstruction and the film's placing, and DFT relaxed the lowest that it found, with the ceramic's lower half held and the film's outer layers rigid. There is no dipole correction. Each material's crystal and surface energy, and an insulator's band edges, were calculated once beforehand, and aren't among this design's timed runs.", "check_against_measurements": {"summary": "The work of adhesion was compared with published wetting, mostly read at second hand (Harding 1970, Ogino 1973, Li 1992, Gladkikh 2015, and others). Nearly all is of liquid drops, whose works were divided by 0.78, the median ratio of the liquids' measured tensions to the calculated surface energies. On 46 pairs, changes were 0.73 J/m² off, against 0.84 for predicting none, but changes of substrate alone were no better than predicting none, and Fe, Co and Ni on silica came out about 1 J/m² too low. So the least change is supported only for a change of metal. A single contact angle, fitted to all pairs, does better, at 0.60. Pairs that reacted in the laboratory were left out, though some are allowed here, such as Ti on MgO. The angle was not scored, and the height and the barrier are unchecked. Three pairs that were found later, on Y₂O₃ and BaTiO₃, were missed by 0.4 to 0.6 J/m², and leave those figures nearly as they are. Only 16 of the listed crystals were compared, so the rest are unchecked, as are films of Sb, Bi and compounds.", "properties": {"work of adhesion": {"bar": "missed, with an error in a change of 0.73 J/m² where at most 0.45 was allowed, and 73% of signs right where 80% were needed", "least_change_taken_as_resolved": "0.8 J/m²"}}, "failed": {"a work of adhesion's change between two substrates": "an error in a change of 0.68 J/m², against a bar of 0.45 and 0.60 for predicting no change"}}, "warnings": ["The film is perfectly ordered, and none of its elements is let gather at a face. Its contact angle is only formal."], "work_of_adhesion_J_per_m2": 1.81, "work_to_part_J_per_m2": 1.81, "work_to_part_before_sides_relax_J_per_m2": 2.22, "work_to_part_by_PET_MAD_J_per_m2": 1.4, "given_back_as_sides_relax_J_per_m2": {"film": 0.25, "ceramic": 0.15}, "contact_angle_degrees": 86, "metal_surface_energy_J_per_m2": 1.71, "ceramic_surface_energy_mean_of_both_faces_J_per_m2": 1.51, "first_layer_above_highest_ceramic_atom_angstrom": 2.52, "first_layer_to_nearest_ceramic_atom": {"Pt–O": {"least_angstrom": 2.3, "mean_angstrom": 3.58, "film_atoms": 12, "film_atoms_near_the_least": 1, "near_means_within_angstrom": 0.35}, "Pt–Sr": {"least_angstrom": 2.93, "mean_angstrom": 3.26, "film_atoms": 12, "film_atoms_near_the_least": 9, "near_means_within_angstrom": 0.35}, "Sn–O": {"least_angstrom": 2.09, "mean_angstrom": 2.13, "film_atoms": 4, "film_atoms_near_the_least": 4, "near_means_within_angstrom": 0.35}, "Sn–Sr": {"least_angstrom": 3.42, "mean_angstrom": 3.45, "film_atoms": 4, "film_atoms_near_the_least": 4, "near_means_within_angstrom": 0.35}}, "in_the_top_angstrom_of_a_cell_of_the_bare_face": "1 Sr and 1 O", "area_angstrom2": 112.1, "film_principal_strains": [0.0468, -0.0385], "angle_as_laid_between_film_shortest_in_plane_bond_and_face_shortest_repeat_degrees": 0.0, "k_mesh": [3, 3, 1], "electron_barrier_with_HSE06_edges_eV": 2.06, "ceramic_HSE06_gap_on_its_mesh_eV": 4.79, "barrier_range_over_the_middle_atoms_eV": 0.69, "barrier_definition": "The bulk's HSE06 conduction edge, lined up on the electrostatic potential at the slab's middle atoms, less the slab's r²SCAN+rVV10 Fermi level. The range is the span of those atoms' line-ups. That span is between single sites of a thin, relaxed slab, and isn't the mean's error. In 173 test designs the innermost atoms alone moved the mean by at most about 0.25 eV.", "bulk_HSE06_and_r2SCAN_edges_seconds_on_16_CPUs": 6, "crystals": ["Pt₃Sn is indexed in Pm-3m, with a = 4.010 Å, as DFT relaxed it. It started from the Crystallography Open Database's entry 1523555, which PET-MAD relaxed first."], "structure_relaxed_by_PET_MAD": {"cell_angstrom": [[0.0, 10.281, 0.0], [-10.904, 0.0, 0.0], [0.0, 0.0, 27.801]], "elements": ["O", "O", "O", "O", "O", "O", "Sr", "Sr", "Sr", "Sr", "Sr", "Sr", "O", "O", "O", "O", "O", "O", "Sr", "Sr", "Sr", "Sr", "Sr", "Sr", "O", "O", "O", "O", "O", "O", "Sr", "Sr", "Sr", "Sr", "Sr", "Sr", "O", "O", "O", "O", "O", "O", "Sr", "Sr", "Sr", "Sr", "Sr", "Sr", "O", "O", "O", "O", "O", "O", "Sr", "Sr", "Sr", "Sr", "Sr", "Sr", "Pt", "Pt", "Pt", "Pt", "Pt", "Pt", "Pt", "Pt", "Pt", "Pt", "Pt", "Pt", "Sn", "Sn", "Sn", "Sn", "Pt", "Pt", "Pt", "Pt", "Pt", "Pt", "Pt", "Pt", "Pt", "Pt", "Pt", "Pt", "Sn", "Sn", "Sn", "Sn", "Pt", "Pt", "Pt", "Pt", "Pt", "Pt", "Pt", "Pt", "Pt", "Pt", "Pt", "Pt", "Sn", "Sn", "Sn", "Sn", "Pt", "Pt", "Pt", "Pt", "Pt", "Pt", "Pt", "Pt", "Pt", "Pt", "Pt", "Pt", "Sn", "Sn", "Sn", "Sn"], "positions_angstrom": [[-7.27, 2.57, 5.587], [-7.27, 7.71, 5.587], [-3.635, 2.57, 5.587], [-3.635, 7.71, 5.587], [-0.0, 2.57, 5.587], [-0.0, 7.71, 5.587], [-7.271, 10.28, 5.5], [-7.271, 5.14, 5.5], [-3.636, 10.28, 5.5], [-3.636, 5.14, 5.5], [-0.001, 10.28, 5.5], [-0.001, 5.14, 5.5], [-5.453, 10.28, 7.137], [-5.453, 5.14, 7.137], [-1.818, 10.28, 7.137], [-1.818, 5.14, 7.137], [-9.088, 10.28, 7.137], [-9.088, 5.14, 7.137], [-5.453, 2.57, 7.178], [-5.453, 7.71, 7.178], [-1.818, 2.57, 7.178], [-1.818, 7.71, 7.178], [-9.088, 2.57, 7.178], [-9.088, 7.71, 7.178], [-7.27, 2.57, 9.046], [-7.27, 7.71, 9.046], [-3.635, 2.57, 9.046], [-3.635, 7.71, 9.046], [0.0, 2.57, 9.046], [0.0, 7.71, 9.046], [-7.27, 0.0, 9.046], [-7.27, 5.14, 9.046], [-3.635, 0.0, 9.046], [-3.635, 5.14, 9.046], [0.0, 0.0, 9.046], [0.0, 5.14, 9.046], [-5.471, 0.018, 10.845], [-5.471, 5.13, 10.84], [-1.802, 0.038, 10.877], [-1.801, 5.103, 10.882], [-9.094, -0.027, 10.909], [-9.094, 5.173, 10.906], [-5.417, 2.571, 10.865], [-5.477, 7.716, 10.825], [-1.825, 2.574, 10.962], [-1.85, 7.705, 10.79], [-9.056, 2.572, 10.832], [-9.076, 7.714, 10.936], [-7.23, 2.574, 12.629], [-7.198, 7.729, 12.628], [-3.702, 2.578, 12.632], [-3.653, 7.709, 12.363], [0.235, 2.58, 12.656], [-0.295, 7.713, 12.699], [-7.228, 0.133, 12.649], [-7.232, 5.027, 12.623], [-3.66, -0.195, 12.632], [-3.669, 5.335, 12.643], [-0.034, -0.038, 12.632], [-0.022, 5.167, 12.646], [-2.454, 9.996, 15.378], [-10.639, 4.983, 15.561], [-7.952, 10.076, 15.51], [-5.248, 4.917, 15.363], [-5.191, 10.424, 15.335], [-2.415, 5.305, 15.39], [-10.648, 10.362, 15.535], [-7.96, 5.339, 15.454], [-4.224, 7.738, 15.314], [-1.592, 2.45, 15.54], [-9.555, 7.668, 15.508], [-7.289, 2.682, 14.91], [-4.144, 2.554, 14.678], [-1.214, 7.68, 14.686], [-9.926, 2.54, 14.673], [-6.841, 7.71, 14.7], [-2.641, 3.653, 17.704], [-10.788, 8.653, 17.734], [-8.04, 3.385, 17.486], [-5.343, 8.737, 17.662], [-5.324, 3.444, 17.712], [-2.608, 8.552, 17.717], [-10.773, 3.358, 17.729], [-8.023, 8.528, 17.743], [-3.806, 0.993, 17.636], [-1.116, 6.104, 17.73], [-9.264, 0.895, 17.754], [-6.536, 6.06, 17.711], [-3.89, 6.131, 17.546], [-1.157, 0.883, 17.711], [-9.308, 6.03, 17.734], [-6.571, 1.042, 17.516], [-5.258, 1.835, 19.986], [-2.532, 6.975, 19.986], [-10.71, 1.835, 19.986], [-7.984, 6.975, 19.986], [-2.531, 1.835, 19.986], [-10.71, 6.975, 19.986], [-7.984, 1.835, 19.986], [-5.258, 6.975, 19.986], [-3.894, 4.405, 19.986], [-1.168, 9.546, 19.986], [-9.347, 4.405, 19.986], [-6.62, 9.546, 19.986], [-3.894, 9.546, 19.986], [-1.168, 4.405, 19.986], [-9.346, 9.546, 19.986], [-6.62, 4.405, 19.986], [-2.532, 10.402, 22.301], [-10.71, 5.262, 22.301], [-7.984, 10.402, 22.301], [-5.258, 5.262, 22.301], [-5.258, 10.402, 22.301], [-2.531, 5.262, 22.301], [-10.71, 10.402, 22.301], [-7.984, 5.262, 22.301], [-3.894, 7.832, 22.301], [-1.168, 2.692, 22.301], [-9.347, 7.832, 22.301], [-6.621, 2.692, 22.301], [-3.894, 2.692, 22.301], [-1.168, 7.832, 22.301], [-9.347, 2.692, 22.301], [-6.62, 7.832, 22.301]]}, "structure_relaxed_by_DFT": {"cell_angstrom": [[0.0, 10.281, 0.0], [-10.904, 0.0, 0.0], [0.0, 0.0, 27.801]], "elements": ["O", "O", "O", "O", "O", "O", "Sr", "Sr", "Sr", "Sr", "Sr", "Sr", "O", "O", "O", "O", "O", "O", "Sr", "Sr", "Sr", "Sr", "Sr", "Sr", "O", "O", "O", "O", "O", "O", "Sr", "Sr", "Sr", "Sr", "Sr", "Sr", "O", "O", "O", "O", "O", "O", "Sr", "Sr", "Sr", "Sr", "Sr", "Sr", "O", "O", "O", "O", "O", "O", "Sr", "Sr", "Sr", "Sr", "Sr", "Sr", "Pt", "Pt", "Pt", "Pt", "Pt", "Pt", "Pt", "Pt", "Pt", "Pt", "Pt", "Pt", "Sn", "Sn", "Sn", "Sn", "Pt", "Pt", "Pt", "Pt", "Pt", "Pt", "Pt", "Pt", "Pt", "Pt", "Pt", "Pt", "Sn", "Sn", "Sn", "Sn", "Pt", "Pt", "Pt", "Pt", "Pt", "Pt", "Pt", "Pt", "Pt", "Pt", "Pt", "Pt", "Sn", "Sn", "Sn", "Sn", "Pt", "Pt", "Pt", "Pt", "Pt", "Pt", "Pt", "Pt", "Pt", "Pt", "Pt", "Pt", "Sn", "Sn", "Sn", "Sn"], "positions_angstrom": [[-7.27, 2.57, 5.587], [-7.27, 7.71, 5.587], [-3.635, 2.57, 5.587], [-3.635, 7.71, 5.587], [-0.0, 2.57, 5.587], [-0.0, 7.71, 5.587], [-7.271, 10.28, 5.5], [-7.271, 5.14, 5.5], [-3.636, 10.28, 5.5], [-3.636, 5.14, 5.5], [-0.001, 10.28, 5.5], [-0.001, 5.14, 5.5], [-5.453, 10.28, 7.137], [-5.453, 5.14, 7.137], [-1.818, 10.28, 7.137], [-1.818, 5.14, 7.137], [-9.088, 10.28, 7.137], [-9.088, 5.14, 7.137], [-5.453, 2.57, 7.178], [-5.453, 7.71, 7.178], [-1.818, 2.57, 7.178], [-1.818, 7.71, 7.178], [-9.088, 2.57, 7.178], [-9.088, 7.71, 7.178], [-7.27, 2.57, 9.046], [-7.27, 7.71, 9.046], [-3.635, 2.57, 9.046], [-3.635, 7.71, 9.046], [0.0, 2.57, 9.046], [0.0, 7.71, 9.046], [-7.27, 0.0, 9.046], [-7.27, 5.14, 9.046], [-3.635, 0.0, 9.046], [-3.635, 5.14, 9.046], [0.0, 0.0, 9.046], [0.0, 5.14, 9.046], [-5.469, 0.017, 10.845], [-5.472, 5.135, 10.837], [-1.801, 0.043, 10.872], [-1.801, 5.106, 10.871], [-9.094, -0.021, 10.908], [-9.093, 5.172, 10.911], [-5.429, 2.573, 10.846], [-5.474, 7.722, 10.812], [-1.837, 2.578, 10.937], [-1.848, 7.713, 10.767], [-9.053, 2.577, 10.823], [-9.077, 7.715, 10.926], [-7.228, 2.575, 12.604], [-7.187, 7.729, 12.633], [-3.731, 2.581, 12.62], [-3.64, 7.721, 12.333], [0.251, 2.591, 12.659], [-0.312, 7.719, 12.681], [-7.221, 0.14, 12.63], [-7.219, 5.033, 12.617], [-3.652, -0.186, 12.63], [-3.664, 5.352, 12.609], [-0.036, -0.01, 12.599], [-0.029, 5.167, 12.623], [-2.414, 10.0, 15.368], [-10.611, 5.019, 15.548], [-7.917, 10.058, 15.495], [-5.213, 4.96, 15.329], [-5.171, 10.408, 15.33], [-2.399, 5.313, 15.358], [-10.632, 10.366, 15.508], [-7.952, 5.352, 15.456], [-4.207, 7.705, 15.29], [-1.621, 2.438, 15.497], [-9.567, 7.658, 15.479], [-7.274, 2.693, 14.895], [-4.177, 2.567, 14.665], [-1.211, 7.69, 14.653], [-9.929, 2.563, 14.68], [-6.828, 7.711, 14.703], [-2.632, 3.645, 17.676], [-10.801, 8.645, 17.69], [-8.048, 3.356, 17.433], [-5.35, 8.721, 17.631], [-5.323, 3.417, 17.641], [-2.628, 8.541, 17.678], [-10.774, 3.319, 17.66], [-8.027, 8.484, 17.698], [-3.786, 0.984, 17.605], [-1.113, 6.088, 17.697], [-9.238, 0.861, 17.721], [-6.522, 6.006, 17.702], [-3.882, 6.128, 17.534], [-1.141, 0.888, 17.688], [-9.306, 6.024, 17.731], [-6.552, 1.016, 17.515], [-5.258, 1.821, 19.952], [-2.532, 6.961, 19.952], [-10.71, 1.821, 19.952], [-7.984, 6.961, 19.952], [-2.532, 1.821, 19.952], [-10.71, 6.961, 19.952], [-7.984, 1.821, 19.952], [-5.258, 6.961, 19.952], [-3.895, 4.391, 19.952], [-1.169, 9.532, 19.952], [-9.347, 4.391, 19.952], [-6.621, 9.532, 19.952], [-3.895, 9.532, 19.952], [-1.169, 4.391, 19.952], [-9.347, 9.532, 19.952], [-6.621, 4.391, 19.952], [-2.532, 10.388, 22.266], [-10.71, 5.248, 22.266], [-7.984, 10.388, 22.266], [-5.258, 5.248, 22.266], [-5.258, 10.388, 22.267], [-2.532, 5.248, 22.267], [-10.71, 10.388, 22.267], [-7.984, 5.248, 22.267], [-3.895, 7.818, 22.267], [-1.169, 2.678, 22.267], [-9.347, 7.818, 22.267], [-6.621, 2.678, 22.267], [-3.895, 2.678, 22.267], [-1.169, 7.818, 22.267], [-9.347, 2.678, 22.267], [-6.621, 7.818, 22.267]]}, "run_times": ["search of a film's placings with PET-MAD (124 atoms): 83 s on 16 vCPUs (Intel Xeon).", "r²SCAN+rVV10 relaxation of a slab, 5 runs (60 to 124 atoms): 59 to 1,015 s each on 16 vCPUs (AMD EPYC, Intel Xeon).", "r²SCAN+rVV10 levels of a slab (124 atoms): 363 s on 16 vCPUs (Intel Xeon)."]}